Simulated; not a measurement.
{"formula": "Sr2ZnRuO6", "space_group": "C2/m", "property": "surface energy and work function", "of": {"face": "(3 1 -1)", "termination": "O, with O at 0.30 Å beneath it as cut"}, "method": {"name": "r²SCAN on a slab", "program": "dft", "known_error": "In our r²SCAN tests on four faces of Fe and Ni, work functions were 0.25 to 1.0 eV too low, and Fe's mean surface energy matched measurement; other magnets' are untested."}, "notes": ["The slab was started in the crystal's magnetic order, and no other was tried at the face.", "The surface stress is rough: in our test on one face of a metal, it went from 0.8 to 1.9 N/m with the mesh and the thickness.", "The moments are sizes, for each element's outermost atoms, however deep those lie. Each is within a sphere whose radius is about 0.4 of its atom's shortest bond, so a change in that bond at the face changes the value by that alone.", "The cut isn't flat, but goes round some atoms.", "The cut breaks 27.3 Sr–O (2.62 to 3.09 Å) and 9.1 Zn–O (2.05 to 2.06 Å) bonds per nm², for the two new faces together.", "The slab is bare and stoichiometric. A learned potential (PET-OMat) chose its cut and starting positions, from which r²SCAN relaxed it. A reconstruction may have been missed, and no other thickness was tried.", "The remaining notes are on the crystal's structure and ground state.", "Without a U, r²SCAN can turn an insulating oxide or halide with moments into a metal.", "r²SCAN can give a metal moments that are too large, or that the real one lacks, and can choose the wrong order."], "caution": "The crystal's structure or ground state is in some doubt; see the notes after the results.", "values": {"surface_energy_J_per_m2": 0.86, "work_function_eV": 5.42, "tensile_surface_stress_averaged_over_directions_N_per_m": 0.4, "outer_atoms_move_out_from_slab_middle_A": {"O": -0.17}, "moment_within_spheres_of_topmost_atoms_μB": {"Ru": 0.69}, "their_moment_within_spheres_in_the_crystal_μB": {"Ru": 1.08}}, "structure": {"cell": {"a": 9.626, "b": 5.556, "c": 5.621, "beta": 125.56}, "sites": [["Sr", "4i", 0.2502, 0, 0.7479], ["Zn", "2a", 0, 0, 0], ["Ru", "2d", 0, 0.5, 0.5], ["O", "4i", 0.2591, 0, 0.2064], ["O", "8j", 0.0279, 0.2579, 0.2883]], "relaxed_in": "r²SCAN", "starting_structure": "a calculated one from the Alexandria database", "slab": {"atoms": 40, "thickness_A": 11.1, "surface_cell": {"a": 5.57, "b": 7.9, "gamma": 90.6}}}, "ground_state": {"method": "r²SCAN", "program": "dft", "energy_above_hull_meV_per_atom": 11, "magnetic_order": "ferromagnetic"}, "notes_on_the_results": {"notes": ["The remaining notes are on the crystal's structure and ground state.", "The ground state leaves out spin–orbit coupling, which is strong on Ru, and can change or remove the moments, and with them the order and any gap."]}, "run_times": {"this_property": ["The learned potential PET-OMat, first guess at the structure, which DFT may not use (10 atoms): 10 s on 4 vCPUs (Intel Xeon).", "The learned potential PET-OMat, screening and relaxations of candidate slabs, 3 runs (at most 96 atoms): from 2.9 min (1 face) to 4.0 min (12 faces) on 16 vCPUs, summing to 9.9 min.", "r²SCAN relaxation in a fixed cell, 5 runs (spin-polarised, cell with vacuum): from 75 s (30 atoms, 49 k-points, 6 steps) to 3.7 min (60 atoms, 28 k-points, 10 steps) on 16 vCPUs, summing to 13 min.", "r²SCAN single point, 10 runs (spin-polarised): from 39 s (10 atoms, 1,500 k-points) to 4.0 min (60 atoms, 60 k-points, cell with vacuum) on 16 vCPUs, summing to 18 min.", "Together these used 11 vCPU-hours.", "These runs were for 5 cuts of its faces together."]}}